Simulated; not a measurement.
{"formula": "Hg2Ta2O7", "space_group": "Fd-3m", "property": "spin–orbit splittings at the band edges", "method": {"name": "r²SCAN with spin–orbit coupling", "program": "dft", "known_error": "In our tests on 11 semiconductors with no atom heavier than tellurium, r²SCAN's split-off energies were typically 5% under the measured ones (in Carrier and Wei, arXiv:cond-mat/0403409), while its gaps are usually too narrow, and its spin splittings have had only one test against measurement (Sakano et al., arXiv:1205.3005)."}, "notes": ["The bands, and so the gap, were made self-consistent with spin–orbit coupling, with no atom moved.", "The crystal has an inversion, which with time reversal keeps every level twofold, so no band's spins are split."], "structure": {"origin_choice": 2, "cell": {"a": 10.482}, "sites": [["Hg", "16c", 0, 0, 0], ["Ta", "16d", 0.5, 0.5, 0.5], ["O", "8a", 0.125, 0.125, 0.125], ["O", "48f", 0.4353, 0.125, 0.125]], "relaxed_in": "r²SCAN", "starting_structure": "a calculated one from the Open Quantum Materials Database"}, "values": {"r²SCAN_gap_without_the_coupling_eV": 1.07, "r²SCAN_gap_with_the_coupling_eV": 0.98, "valence_top_at": "L", "conduction_bottom_at": "Γ", "valence_spin_splitting_meV": 0, "valence_spin_splitting_coefficient_α_eV_Å": 0, "conduction_spin_splitting_meV": 0, "conduction_spin_splitting_coefficient_α_eV_Å": 0}, "measured": ["Measured: band gap 1.8 eV."], "ground_state": {"method": "r²SCAN", "program": "dft", "energy_above_hull_meV_per_atom": 0, "magnetic_order": "none"}, "notes_on_the_results": {"notes": ["Without the coupling, neither edge is a threefold level that lies clear of the other bands, so no split-off energy is given.", "The remaining notes are on the crystal's structure and ground state.", "At its size, the gap in r²SCAN is typically 20 to 40% too narrow, by our tests, and can be under half the real one."]}, "run_times": {"this_property": ["r²SCAN+SOC single point with band energies (22 atoms, 3×3×3 k-mesh, with a search for the band edges over many further k-points): 9 s on 16 vCPUs (Intel Xeon)."]}}